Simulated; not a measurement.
{"material": "amorphous Sn₀.₈Hf₀.₂O₁.₂₂N₀.₅₂ on GaN", "family": "amorphous insulators on GaN and silicon carbide", "design": {"channel": "GaN", "host": "Sn", "guest": "Hf", "share": 0.2, "nitrogen": 0.3}, "what": "one cell of amorphous Sn₀.₈Hf₀.₂O₁.₂₂N₀.₅₂", "formula": "Hf8Sn32N20O50", "method": "Quenched from the melt with the learned potential PET-MAD, which also gave the vibrations, and relaxed with its cell in r²SCAN (our DFT code). The gap with vibrations is from one snapshot, so its difference from the gap at rest is noisy. A gap is at Γ. It passes over one filled level for every 20 anions, and up to as many empty ones that are spread over fewer than ten atoms. The optical permittivity is from r²SCAN in VASP.", "check_against_measurements": {"summary": "Barriers for holes were compared with 18 photoemission values from three groups, mostly of simple oxides on GaN. A change of insulator within one group's values was 0.63 eV off, against 1.03 eV for predicting no change, but among the metal oxides alone it was hardly better than predicting no change. Barriers for electrons failed the same check (1.6 eV off, no better than no change), and oxynitrides, the interface's own dipole and the other properties are unchecked.", "properties": {"barrier for holes": {"bar": "missed, with an error in a change of 0.63 eV, where 0.5 was allowed and predicting no change gives 1.03", "least_change_taken_as_resolved": "0.65 eV"}}, "failed": {"barrier for electrons": "an error in a change of 1.63 eV, against a bar of 0.50 and 1.60 for predicting no change"}}, "caveats": ["By our own rule, a cell is partly crystallised if its cations' strongest Bragg peak is over half a perfect crystal's. Glassy ones have 0.15 to 0.4 of it, and some lie between.", "The hybrid's gaps of these glasses can miss those of real films by about 2 eV either way. Silica's is 9.9 eV against a measured 8.9 (Afanas'ev and Stesmans, 2000), and MgO's barriers on GaN are 2.3 eV for holes and 0.1 for electrons, against a measured 1.2 and 2.8 (Supardan and colleagues, 2019)."], "caution": "Some of these results are doubtful; see the notes after them.", "quench_ps": 15.0, "partly_crystallised": false, "density_g_cm3": 6.194, "optical_permittivity_zz": 4.506, "gap_ev": {"r2scan": 1.426, "hse06": 2.251, "dielectric_dependent_pbe0": 2.749, "dielectric_dependent_pbe0_with_vibrations": 2.766}, "cations": {"Hf": {"anions_around": 6.0, "median_bond_angstrom": 2.097}, "Sn": {"anions_around": 5.0, "median_bond_angstrom": 2.07}}, "largest_force_left_ev_angstrom": 0.017, "structure_from_learned_potential": {"lattice_angstrom": [[11.922, 0.0, 0.0], [0.0, 11.922, 0.0], [0.0, 0.0, 11.922]], "sites_fractional": [["O", 0.7877, 0.643, 0.9527], ["O", 0.58, 0.071, 0.8153], ["O", 0.0355, 0.0486, 0.1068], ["O", 0.4265, 0.1658, 0.2526], ["O", 0.2216, 0.6586, 0.1372], ["Hf", 0.4234, 0.3477, 0.2986], ["O", 0.3446, 0.2457, 0.4342], ["N", 0.3772, 0.3581, 0.673], ["O", 0.4514, 0.3839, 0.9307], ["Sn", 0.9358, 0.6261, 0.6693], ["N", 0.1479, 0.9524, 0.7086], ["Hf", 0.5926, 0.3936, 0.01], ["N", 0.1885, 0.7633, 0.3784], ["O", 0.4968, 0.9622, 0.6096], ["Sn", 0.7377, 0.3362, 0.3079], ["O", 0.8367, 0.8867, 0.1022], ["Sn", 0.9562, 0.9347, 0.2226], ["Sn", 0.3303, 0.4236, 0.831], ["Sn", 0.0734, 0.8201, 0.7838], ["Sn", 0.9147, 0.4771, 0.1864], ["Sn", 0.6762, 0.9311, 0.0487], ["O", 0.7352, 0.195, 0.4334], ["O", 0.0222, 0.1228, 0.8408], ["Sn", 0.5806, 0.9098, 0.7577], ["O", 0.5229, 0.3249, 0.1541], ["N", 0.9651, 0.4841, 0.81], ["O", 0.7742, 0.5683, 0.7043], ["O", 0.3422, 0.4481, 0.2016], ["O", 0.4264, 0.6829, 0.9627], ["O", 0.9255, 0.7438, 0.7848], ["O", 0.8299, 0.7072, 0.552], ["Sn", 0.9075, 0.7416, 0.0258], ["O", 0.2629, 0.5141, 0.9686], ["O", 0.5685, 0.5321, 0.6009], ["N", 0.8954, 0.023, 0.5909], ["N", 0.3323, 0.1227, 0.7551], ["Sn", 0.2096, 0.0484, 0.1206], ["Sn", 0.8138, 0.1782, 0.5793], ["Sn", 0.8284, 0.8732, 0.5195], ["O", 0.6494, 0.8484, 0.9055], ["Sn", 0.0333, 0.363, 0.6964], ["O", 0.8602, 0.6453, 0.1669], ["O", 0.5805, 0.3628, 0.3585], ["N", 0.7837, 0.059, 0.9653], ["O", 0.7065, 0.8476, 0.6627], ["Sn", 0.6855, 0.6139, 0.1811], ["O", 0.0758, 0.7251, 0.6312], ["Sn", 0.6601, 0.6788, 0.6422], ["Sn", 0.2179, 0.7133, 0.5381], ["O", 0.9354, 0.836, 0.3765], ["N", 0.1629, 0.3579, 0.8376], ["N", 0.9301, 0.2982, 0.5715], ["O", 0.041, 0.643, 0.9864], ["Sn", 0.0406, 0.7103, 0.3141], ["Hf", 0.1642, 0.7757, 0.0403], ["N", 0.2656, 0.8899, 0.1209], ["Sn", 0.604, 0.5193, 0.4345], ["Sn", 0.0492, 0.0698, 0.6452], ["Hf", 0.3672, 0.7321, 0.8042], ["O", 0.6373, 0.0008, 0.1982], ["N", 0.7438, 0.4451, 0.1641], ["O", 0.2845, 0.0619, 0.5358], ["Sn", 0.7958, 0.495, 0.8569], ["Sn", 0.4215, 0.0608, 0.8988], ["O", 0.9949, 0.5497, 0.3283], ["Sn", 0.3075, 0.2222, 0.6049], ["O", 0.5129, 0.019, 0.0364], ["N", 0.0344, 0.795, 0.1657], ["N", 0.1358, 0.2175, 0.6581], ["Sn", 0.948, 0.0232, 0.9595], ["Sn", 0.3704, 0.5817, 0.1049], ["O", 0.7009, 0.1959, 0.222], ["O", 0.3632, 0.5698, 0.7494], ["Hf", 0.597, 0.6796, 0.9448], ["O", 0.64, 0.6434, 0.3322], ["O", 0.4346, 0.4863, 0.4234], ["O", 0.1983, 0.0797, 0.2825], ["Sn", 0.324, 0.957, 0.6711], ["Hf", 0.0936, 0.4892, 0.9515], ["Sn", 0.3947, 0.5028, 0.588], ["Hf", 0.9251, 0.4279, 0.4533], ["Sn", 0.3371, 0.0798, 0.3726], ["Sn", 0.3185, 0.8062, 0.2643], ["N", 0.327, 0.7866, 0.6401], ["N", 0.6956, 0.9366, 0.434], ["N", 0.0176, 0.8684, 0.9454], ["O", 0.7469, 0.3436, 0.9196], ["Sn", 0.732, 0.0608, 0.3256], ["O", 0.5899, 0.2181, 0.986], ["N", 0.2742, 0.1241, 0.9828], ["Sn", 0.1873, 0.1817, 0.8416], ["N", 0.4092, 0.9218, 0.3625], ["N", 0.7656, 0.4565, 0.4401], ["O", 0.0214, 0.419, 0.0773], ["O", 0.6474, 0.7568, 0.0942], ["Hf", 0.5538, 0.1546, 0.1407], ["O", 0.9164, 0.3442, 0.3003], ["O", 0.0144, 0.5039, 0.5818], ["O", 0.8942, 0.0595, 0.3022], ["O", 0.5589, 0.7251, 0.5163], ["Sn", 0.5373, 0.8796, 0.4662], ["O", 0.551, 0.5541, 0.0834], ["O", 0.5525, 0.7189, 0.772], ["Sn", 0.7066, 0.177, 0.87], ["O", 0.6308, 0.5217, 0.8868], ["O", 0.2442, 0.5525, 0.5425], ["O", 0.7358, 0.2216, 0.7149], ["O", 0.4268, 0.6925, 0.2211], ["O", 0.209, 0.7544, 0.8684], ["N", 0.4139, 0.9055, 0.8216]]}, "structure_after_r2scan": {"lattice_angstrom": [[11.859, -0.105, 0.044], [-0.105, 12.0, 0.109], [0.044, 0.109, 11.883]], "sites_fractional": [["O", 0.7864, 0.643, 0.9543], ["O", 0.5828, 0.0704, 0.8154], ["O", 0.038, 0.0458, 0.1033], ["O", 0.4229, 0.1635, 0.2517], ["O", 0.2182, 0.656, 0.1351], ["Hf", 0.4232, 0.3449, 0.2978], ["O", 0.3426, 0.2439, 0.4325], ["N", 0.3726, 0.3619, 0.6715], ["O", 0.4459, 0.3804, 0.9299], ["Sn", 0.9348, 0.6264, 0.6674], ["N", 0.1474, 0.9498, 0.7064], ["Hf", 0.5877, 0.3925, 0.0077], ["N", 0.192, 0.7654, 0.3782], ["O", 0.5005, 0.9677, 0.6095], ["Sn", 0.7383, 0.3326, 0.3066], ["O", 0.8364, 0.8874, 0.1037], ["Sn", 0.9577, 0.9329, 0.2227], ["Sn", 0.3274, 0.426, 0.8297], ["Sn", 0.0715, 0.8181, 0.7834], ["Sn", 0.9126, 0.481, 0.1885], ["Sn", 0.675, 0.9303, 0.0506], ["O", 0.7397, 0.1917, 0.4326], ["O", 0.0244, 0.1187, 0.8391], ["Sn", 0.582, 0.911, 0.7579], ["O", 0.5238, 0.3217, 0.1546], ["N", 0.9647, 0.4866, 0.8092], ["O", 0.7715, 0.5702, 0.7044], ["O", 0.3424, 0.4475, 0.2019], ["O", 0.4256, 0.6841, 0.964], ["O", 0.9208, 0.7448, 0.7791], ["O", 0.8287, 0.71, 0.5508], ["Sn", 0.9058, 0.7422, 0.0286], ["O", 0.2609, 0.5158, 0.9656], ["O", 0.5682, 0.5346, 0.6002], ["N", 0.8978, 0.0246, 0.5912], ["N", 0.3346, 0.1238, 0.7552], ["Sn", 0.2114, 0.0468, 0.1196], ["Sn", 0.8173, 0.1775, 0.5789], ["Sn", 0.8299, 0.8765, 0.5228], ["O", 0.6501, 0.8499, 0.9067], ["Sn", 0.0344, 0.3647, 0.6975], ["O", 0.8567, 0.6455, 0.1694], ["O", 0.5806, 0.3529, 0.3618], ["N", 0.7834, 0.06, 0.9669], ["O", 0.7087, 0.8496, 0.6634], ["Sn", 0.6821, 0.6106, 0.1832], ["O", 0.079, 0.7221, 0.6326], ["Sn", 0.6592, 0.6816, 0.6402], ["Sn", 0.2214, 0.7176, 0.5387], ["O", 0.9391, 0.8378, 0.3785], ["N", 0.1586, 0.3585, 0.8387], ["N", 0.9355, 0.2971, 0.5722], ["O", 0.0376, 0.644, 0.9856], ["Sn", 0.0428, 0.7124, 0.3168], ["Hf", 0.1642, 0.7755, 0.0411], ["N", 0.2666, 0.8894, 0.1202], ["Sn", 0.6076, 0.5068, 0.437], ["Sn", 0.051, 0.0709, 0.6506], ["Hf", 0.3663, 0.7313, 0.8047], ["O", 0.6372, 0.0005, 0.1988], ["N", 0.7425, 0.445, 0.1649], ["O", 0.2844, 0.062, 0.5367], ["Sn", 0.7948, 0.498, 0.8579], ["Sn", 0.4226, 0.0592, 0.8982], ["O", 0.9971, 0.552, 0.3276], ["Sn", 0.3093, 0.2229, 0.6045], ["O", 0.5122, 0.0168, 0.0378], ["N", 0.0327, 0.7939, 0.1663], ["N", 0.1386, 0.2188, 0.6599], ["Sn", 0.9461, 0.0194, 0.9589], ["Sn", 0.3682, 0.5834, 0.1069], ["O", 0.7008, 0.1943, 0.2203], ["O", 0.3628, 0.5723, 0.7465], ["Hf", 0.598, 0.6802, 0.9452], ["O", 0.6357, 0.6353, 0.3356], ["O", 0.4368, 0.479, 0.4232], ["O", 0.195, 0.0721, 0.2825], ["Sn", 0.3245, 0.9584, 0.673], ["Hf", 0.0911, 0.4927, 0.9515], ["Sn", 0.3941, 0.5059, 0.5854], ["Hf", 0.9282, 0.4256, 0.4521], ["Sn", 0.3335, 0.0783, 0.3736], ["Sn", 0.3233, 0.8102, 0.2644], ["N", 0.3301, 0.7906, 0.6399], ["N", 0.6987, 0.9376, 0.4334], ["N", 0.0144, 0.8664, 0.9438], ["O", 0.7432, 0.3452, 0.9169], ["Sn", 0.7363, 0.0609, 0.3231], ["O", 0.5868, 0.2175, 0.9846], ["N", 0.2767, 0.1245, 0.9819], ["Sn", 0.1901, 0.1845, 0.8416], ["N", 0.4105, 0.9253, 0.3626], ["N", 0.7683, 0.4513, 0.4398], ["O", 0.0184, 0.4232, 0.0792], ["O", 0.6464, 0.7549, 0.0953], ["Hf", 0.5529, 0.1516, 0.1408], ["O", 0.917, 0.3448, 0.2988], ["O", 0.0118, 0.5055, 0.5804], ["O", 0.8985, 0.0595, 0.2974], ["O", 0.556, 0.7311, 0.5186], ["Sn", 0.5378, 0.8845, 0.468], ["O", 0.5479, 0.5523, 0.084], ["O", 0.5537, 0.7204, 0.7729], ["Sn", 0.707, 0.1779, 0.8714], ["O", 0.6288, 0.5232, 0.8876], ["O", 0.2464, 0.5577, 0.5374], ["O", 0.7398, 0.2205, 0.7149], ["O", 0.4254, 0.6938, 0.2214], ["O", 0.2082, 0.7553, 0.8687], ["N", 0.4151, 0.9053, 0.822]]}, "notes_on_the_results": {"known_limit": "Against 12 measured cases on GaN and SiC, ten of this method's conduction edges were within about 0.8 eV, as often high as low. MgO's was about 3 eV too low, and that of an oxide of Al and Ti 1.5 eV too high. So a change in the barrier for electrons between insulators was no better than predicting none. "}, "run_times": ["r²SCAN and HSE06 on the channel's crystal in our DFT code (4 atoms): 11 s on 16 vCPUs (Intel Xeon).", "melt, quench and vibrations of the glass with PET-MAD, 6 runs (110 atoms): 2,010 to 2,147 s each on 4 vCPUs (AMD EPYC).", "r²SCAN relaxation of the glass in our DFT code, 6 runs (110 atoms): 217 to 1,774 s each on 16 vCPUs (AMD EPYC, Intel Xeon).", "levels of the glass in our DFT code, once with HSE06 and twice with dielectric-dependent PBE0, 6 runs (110 atoms): 431 to 950 s each on 16 vCPUs (AMD EPYC, Intel Xeon).", "melt and quench of the insulator on the channel with PET-MAD, 10 runs (299 atoms): 1,138 to 5,496 s each on 16 vCPUs (AMD EPYC, Intel Xeon).", "r²SCAN relaxation of the stack in our DFT code, 10 runs (389 atoms): 470 to 986 s each on 16 vCPUs (AMD EPYC, Intel Xeon)."]}